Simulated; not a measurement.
{"formula": "BaY2S4", "space_group": "Cmcm", "property": "electronic permittivity and Born charges", "method": {"name": "HSE06 perturbation theory, with the ions held, on the structure from r²SCAN+rVV10", "program": "dft", "known_error": "In our tests of HSE06 on 19 crystals without moments, the electronic permittivity was typically 2% from the measured one, and at worst 35% too low."}, "notes": ["The indices and the reflectance, at normal incidence, hold well below the gap and above the vibrations, and the polarisability is by Clausius and Mossotti's relation. A single permittivity is a mean over directions, and the single index and the reflectance follow from the mean electronic permittivity. The principal indices are listed lowest first, and the birefringence is their spread.", "Tensors have x along a and y in the plane of a and b, and a Born tensor is that of the atom at its site's listed position, with a row for each direction of the field. An element's sites are numbered in the structure's order.", "The structure's stability wasn't tested in HSE06.", "The remaining notes are on the crystal's structure and ground state.", "The gap in r²SCAN+rVV10 is typically 20 to 30% too narrow, by our tests."], "caution": "The crystal's structure or ground state is in some doubt; see the notes after the results.", "values": {"electronic_permittivity": 5.32, "refractive_index": 2.31, "principal_refractive_indices": [2.292, 2.298, 2.33], "birefringence": 0.039, "reflectance_below_the_gap": 0.156, "electronic_polarisability_Å3_per_formula_unit": 25.3, "electronic_permittivity_tensor": [[5.43, 0, 0], [0, 5.28, 0], [0, 0, 5.25]], "born_charges_e": [{"site": "Ba", "mean": 2.7, "tensor": [[2.63, 0, 0], [0, 2.96, 0], [0, 0, 2.52]]}, {"site": "Y", "mean": 3.79, "tensor": [[4.04, 0, 0], [0, 3.6, 0.36], [0, 0.45, 3.71]]}, {"site": "S1", "mean": -2.64, "tensor": [[-3.32, 0, 0], [0, -2.76, 0.59], [0, 0.62, -1.84]]}, {"site": "S2", "mean": -2.65, "tensor": [[-1.72, 0, 0], [0, -2.42, 0], [0, 0, -3.81]]}, {"site": "S3", "mean": -2.49, "tensor": [[-2.84, 0, 0], [0, -2.49, -0.11], [0, -0.07, -2.15]]}]}, "structure": {"cell": {"a": 4.026, "b": 13.143, "c": 13.567}, "sites": [["Ba", "4c", 0, 0.1108, 0.25], ["Y", "8f", 0, 0.3653, 0.0671], ["S", "4a", 0, 0, 0], ["S", "4c", 0, 0.4358, 0.25], ["S", "8f", 0, 0.2671, 0.6107]], "relaxed_in": "r²SCAN+rVV10", "starting_structure": "a calculated one from the Alexandria database"}, "ground_state": {"method": "r²SCAN+rVV10", "program": "dft", "energy_above_hull_meV_per_atom": 29, "magnetic_order": "none"}, "notes_on_the_results": {"notes": ["The remaining notes are on the crystal's structure and ground state.", "The crystal lies 29 meV per atom above another structure of this formula, one from the Materials Project in space group Pnma."]}, "run_times": {"this_property": ["HSE06 single point (14 atoms, 12 k-points): 5 s on 16 vCPUs (AMD EPYC).", "HSE06 DFPT permittivity and Born charges with their ground state (14 atoms, 12 k-points, further k-points of its own for the field's response): 3.6 min on 16 vCPUs (Intel Xeon).", "Together these used 59 vCPU-minutes."]}}